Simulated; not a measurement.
{"series": "Ions by the loss of vinyl from Si(vinyl)Clₙ, in the gas", "what_changes": "the number of Cl ligands, n", "about": "These values are gathered from the members' own records, and the series may have further members that aren't given here. A pair of members is compared in the methods that have both. The methods disagree on it if two put it in opposite orders, each by more than any stated margin, and it's otherwise too close to tell if one is within that margin. Signs are counted likewise. A percentage is null where the mean size is within the margin. Agreement between methods doesn't show that they're right.", "quantities": [{"quantity": "the threshold at 0 K of dissociative attachment, with the electron on what is lost, in eV", "methods_and_checks": ["A threshold is the least energy that an electron has to bring for the parts at rest, with no barrier or resonance calculated, and a negative one means that the step gives out energy. Single points in PySCF, in a triple-zeta basis with diffuse functions (quadruple zeta for CCSD(T)), on ωB97X-D3(BJ) structures, with a shared spin–orbit shift and, unless the value is vertical, zero-point energy. A member may never have been made. Each ion has the lowest form that any start reached. Other isomers weren't searched for, and may lie lower. Thresholds of attachment aren't checked against measurements."], "members": [{"member": "e⁻ + Si(vinyl) → Si + C2H3⁻", "ωB97M-V": 2.82, "PBE0-D3(BJ)": 2.94, "r²SCAN-D4": 2.91, "B2GP-PLYP-D3(BJ)": 2.81, "CCSD(T)": 2.74}, {"member": "e⁻ + Si(vinyl)Cl → SiCl + C2H3⁻", "ωB97M-V": 2.96, "PBE0-D3(BJ)": 2.98, "r²SCAN-D4": 2.89, "B2GP-PLYP-D3(BJ)": 2.99, "CCSD(T)": 2.92}, {"member": "e⁻ + Si(vinyl)Cl2 → SiCl2 + C2H3⁻", "ωB97M-V": 1.53, "PBE0-D3(BJ)": 1.98, "r²SCAN-D4": 2.01, "B2GP-PLYP-D3(BJ)": 1.83, "CCSD(T)": 1.68}, {"member": "e⁻ + Si(vinyl)Cl3 → SiCl3 + C2H3⁻", "ωB97M-V": 3.65, "PBE0-D3(BJ)": 3.61, "r²SCAN-D4": 3.48, "B2GP-PLYP-D3(BJ)": 3.68, "CCSD(T)": 3.66}], "agreement": {"margin": 0.05, "all methods": {"on_each_member's_sign": {"agree": 4, "disagree": 0}, "on_each_pair's_order": {"agree": 5, "disagree": 0, "too_close_to_tell": 1}}, "PBE0-D3(BJ) against ωB97M-V": {"on_each_member's_sign": {"agree": 4, "disagree": 0}, "on_each_pair's_order": {"agree": 5, "disagree": 0, "too_close_to_tell": 1}, "mean_difference": 0.138, "mean_absolute_difference_as_percent_of_the_mean_size": 5.7, "mean_absolute_difference_in_changes_between_members_as_percent_of_their_mean_size": 24.2}, "r²SCAN-D4 against ωB97M-V": {"on_each_member's_sign": {"agree": 4, "disagree": 0}, "on_each_pair's_order": {"agree": 5, "disagree": 0, "too_close_to_tell": 1}, "mean_difference": 0.0825, "mean_absolute_difference_as_percent_of_the_mean_size": 7.4, "mean_absolute_difference_in_changes_between_members_as_percent_of_their_mean_size": 32.5}, "B2GP-PLYP-D3(BJ) against ωB97M-V": {"on_each_member's_sign": {"agree": 4, "disagree": 0}, "on_each_pair's_order": {"agree": 6, "disagree": 0}, "mean_difference": 0.0875, "mean_absolute_difference_as_percent_of_the_mean_size": 3.4, "mean_absolute_difference_in_changes_between_members_as_percent_of_their_mean_size": 14.3}, "CCSD(T) against ωB97M-V": {"on_each_member's_sign": {"agree": 4, "disagree": 0}, "on_each_pair's_order": {"agree": 6, "disagree": 0}, "mean_difference": 0.01, "mean_absolute_difference_as_percent_of_the_mean_size": 2.6, "mean_absolute_difference_in_changes_between_members_as_percent_of_their_mean_size": 11.4}}}, {"quantity": "the threshold at 0 K of dissociative ionisation, in eV", "methods_and_checks": ["A threshold is the least energy that an electron has to bring for the parts at rest, with no barrier or resonance calculated, and a negative one means that the step gives out energy. Single points in PySCF, in a triple-zeta basis with diffuse functions (quadruple zeta for CCSD(T)), on ωB97X-D3(BJ) structures, with a shared spin–orbit shift and, unless the value is vertical, zero-point energy. A member may never have been made. Each ion has the lowest form that any start reached. Other isomers weren't searched for, and may lie lower. The check that follows covers only the members that are marked as within it. On 16 measured thresholds of dissociative ionisation (of halomethanes, three hydrides and three carbonyls), ωB97M-V is off by a mean of 0.25 eV (2.1%), which passes the limit of 3% that was set beforehand, as do its trends."], "members": [{"member": "e⁻ + Si(vinyl) → Si⁺ + C2H3 + 2 e⁻", "ωB97M-V": 11.41, "PBE0-D3(BJ)": 11.66, "r²SCAN-D4": 11.66, "B2GP-PLYP-D3(BJ)": 11.41, "CCSD(T)": 11.52}, {"member": "e⁻ + Si(vinyl)Cl → SiCl⁺ + C2H3 + 2 e⁻", "ωB97M-V": 10.78, "PBE0-D3(BJ)": 10.95, "r²SCAN-D4": 10.84, "B2GP-PLYP-D3(BJ)": 10.87, "CCSD(T)": 10.89}, {"member": "e⁻ + Si(vinyl)Cl2 → SiCl2⁺ + C2H3 + 2 e⁻", "ωB97M-V": 11.86, "PBE0-D3(BJ)": 11.96, "r²SCAN-D4": 11.8, "B2GP-PLYP-D3(BJ)": 11.93, "CCSD(T)": 11.97}, {"member": "e⁻ + Si(vinyl)Cl3 → SiCl3⁺ + C2H3 + 2 e⁻", "ωB97M-V": 12.11, "PBE0-D3(BJ)": 12.08, "r²SCAN-D4": 11.92, "B2GP-PLYP-D3(BJ)": 12.11, "CCSD(T)": 12.16}], "agreement": {"margin": 0.05, "all methods": {"on_each_member's_sign": {"agree": 4, "disagree": 0}, "on_each_pair's_order": {"agree": 6, "disagree": 0}}, "PBE0-D3(BJ) against ωB97M-V": {"on_each_member's_sign": {"agree": 4, "disagree": 0}, "on_each_pair's_order": {"agree": 6, "disagree": 0}, "mean_difference": 0.123, "mean_absolute_difference_as_percent_of_the_mean_size": 1.2, "mean_absolute_difference_in_changes_between_members_as_percent_of_their_mean_size": 20.5}, "r²SCAN-D4 against ωB97M-V": {"on_each_member's_sign": {"agree": 4, "disagree": 0}, "on_each_pair's_order": {"agree": 6, "disagree": 0}, "mean_difference": 0.015, "mean_absolute_difference_as_percent_of_the_mean_size": 1.2, "mean_absolute_difference_in_changes_between_members_as_percent_of_their_mean_size": 32.4}, "B2GP-PLYP-D3(BJ) against ωB97M-V": {"on_each_member's_sign": {"agree": 4, "disagree": 0}, "on_each_pair's_order": {"agree": 6, "disagree": 0}, "mean_difference": 0.04, "mean_absolute_difference_as_percent_of_the_mean_size": 0.3, "mean_absolute_difference_in_changes_between_members_as_percent_of_their_mean_size": 7.7}, "CCSD(T) against ωB97M-V": {"on_each_member's_sign": {"agree": 4, "disagree": 0}, "on_each_pair's_order": {"agree": 6, "disagree": 0}, "mean_difference": 0.095, "mean_absolute_difference_as_percent_of_the_mean_size": 0.8, "mean_absolute_difference_in_changes_between_members_as_percent_of_their_mean_size": 4.1}}}, {"quantity": "the threshold at 0 K of dissociative attachment, with the electron on what remains, in eV", "methods_and_checks": ["A threshold is the least energy that an electron has to bring for the parts at rest, with no barrier or resonance calculated, and a negative one means that the step gives out energy. Single points in PySCF, in a triple-zeta basis with diffuse functions (quadruple zeta for CCSD(T)), on ωB97X-D3(BJ) structures, with a shared spin–orbit shift and, unless the value is vertical, zero-point energy. A member may never have been made. Each ion has the lowest form that any start reached. Other isomers weren't searched for, and may lie lower. Thresholds of attachment aren't checked against measurements."], "members": [{"member": "e⁻ + Si(vinyl) → Si⁻ + C2H3", "ωB97M-V": 2.24, "PBE0-D3(BJ)": 2.02, "r²SCAN-D4": 1.84, "B2GP-PLYP-D3(BJ)": 2.16, "CCSD(T)": 2.01}, {"member": "e⁻ + Si(vinyl)Cl → SiCl⁻ + C2H3", "ωB97M-V": 2.55, "PBE0-D3(BJ)": 2.2, "r²SCAN-D4": 1.99, "B2GP-PLYP-D3(BJ)": 2.43, "CCSD(T)": 2.36}, {"member": "e⁻ + Si(vinyl)Cl2 → SiCl2⁻ + C2H3", "ωB97M-V": 1.16, "PBE0-D3(BJ)": 1.2, "r²SCAN-D4": 1.13, "B2GP-PLYP-D3(BJ)": 1.26, "CCSD(T)": 1.19}, {"member": "e⁻ + Si(vinyl)Cl3 → SiCl3⁻ + C2H3", "ωB97M-V": 1.33, "PBE0-D3(BJ)": 1.34, "r²SCAN-D4": 1.25, "B2GP-PLYP-D3(BJ)": 1.43, "CCSD(T)": 1.41}], "agreement": {"margin": 0.05, "all methods": {"on_each_member's_sign": {"agree": 4, "disagree": 0}, "on_each_pair's_order": {"agree": 6, "disagree": 0}}, "PBE0-D3(BJ) against ωB97M-V": {"on_each_member's_sign": {"agree": 4, "disagree": 0}, "on_each_pair's_order": {"agree": 6, "disagree": 0}, "mean_difference": -0.13, "mean_absolute_difference_as_percent_of_the_mean_size": 8.5, "mean_absolute_difference_in_changes_between_members_as_percent_of_their_mean_size": 27.6}, "r²SCAN-D4 against ωB97M-V": {"on_each_member's_sign": {"agree": 4, "disagree": 0}, "on_each_pair's_order": {"agree": 6, "disagree": 0}, "mean_difference": -0.268, "mean_absolute_difference_as_percent_of_the_mean_size": 14.7, "mean_absolute_difference_in_changes_between_members_as_percent_of_their_mean_size": 37.6}, "B2GP-PLYP-D3(BJ) against ωB97M-V": {"on_each_member's_sign": {"agree": 4, "disagree": 0}, "on_each_pair's_order": {"agree": 6, "disagree": 0}, "mean_difference": 0.0, "mean_absolute_difference_as_percent_of_the_mean_size": 5.5, "mean_absolute_difference_in_changes_between_members_as_percent_of_their_mean_size": 16.5}, "CCSD(T) against ωB97M-V": {"on_each_member's_sign": {"agree": 4, "disagree": 0}, "on_each_pair's_order": {"agree": 6, "disagree": 0}, "mean_difference": -0.0775, "mean_absolute_difference_as_percent_of_the_mean_size": 7.3, "mean_absolute_difference_in_changes_between_members_as_percent_of_their_mean_size": 22.6}}}]}